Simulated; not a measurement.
{"material": "amorphous Ge₀.₇Si₀.₃O₁.₇₁N₀.₁₉ on 4H-SiC", "family": "amorphous insulators on GaN and silicon carbide", "design": {"channel": "4H-SiC", "host": "Ge", "guest": "Si", "share": 0.3, "nitrogen": 0.1}, "what": "one periodic stack of amorphous Ge₀.₇Si₀.₃O₁.₇₁N₀.₁₉ and 4H-SiC(0001), with two interfaces", "formula": "C120Ge26H24N8O74Si131", "method": "Quenched from the melt with the learned potential PET-MAD, and partly relaxed in r²SCAN with the channel's inner planes held. The barriers use this stack's line-up, HSE06 edges for the channel, and dielectric-dependent PBE0 edges for the vibrating glass. The channel is two mirrored halves, whose backs are capped with hydrogen and face each other across a gap.", "check_against_measurements": {"summary": "Barriers for holes were compared with 18 photoemission values from three groups, mostly of simple oxides on GaN. A change of insulator within one group's values was 0.63 eV off, against 1.03 eV for predicting no change, but among the metal oxides alone it was hardly better than predicting no change. Barriers for electrons failed the same check (1.6 eV off, no better than no change), and oxynitrides, the interface's own dipole and the other properties are unchecked.", "properties": {"barrier for holes": {"bar": "missed, with an error in a change of 0.63 eV, where 0.5 was allowed and predicting no change gives 1.03", "least_change_taken_as_resolved": "0.65 eV"}}, "failed": {"barrier for electrons": "an error in a change of 1.63 eV, against a bar of 0.50 and 1.60 for predicting no change"}}, "known_limit": "Against 12 measured cases on GaN and SiC, ten of this method's conduction edges were within about 0.8 eV, as often high as low. MgO's was about 3 eV too low, and that of an oxide of Al and Ti 1.5 eV too high. So a change in the barrier for electrons between insulators was no better than predicting none.", "caveats": ["By our own rule, a cell is partly crystallised if its cations' strongest Bragg peak is over half a perfect crystal's. Glassy ones have 0.15 to 0.4 of it, and some lie between.", "The hybrid's gaps of these glasses can miss those of real films by about 2 eV either way. Silica's is 9.9 eV against a measured 8.9 (Afanas'ev and Stesmans, 2000), and MgO's barriers on GaN are 2.3 eV for holes and 0.1 for electrons, against a measured 1.2 and 2.8 (Supardan and colleagues, 2019)."], "quench_ps": 13.8, "partly_crystallised": false, "strongest_bragg_peak_of_the_cations": 0.267, "barriers_ev": {"electrons": 0.864, "holes": 2.297}, "r2scan_gap_at_one_k_point_ev": 2.682, "largest_force_left_ev_angstrom": 0.038, "structure_from_learned_potential": {"lattice_angstrom": [[9.228, 5.328, 0.0], [-9.228, 5.328, 0.0], [0.0, 0.0, 46.944]], "sites_fractional": [["Si", 0.0021, 0.5049, 0.584], ["Si", 0.1686, 0.8391, 0.582], ["Si", 0.998, 0.9995, 0.5849], ["Si", 0.1683, 0.3364, 0.5839], ["Si", 0.3331, 0.6635, 0.5817], ["Si", 0.3333, 0.168, 0.583], ["Si", 0.4981, 0.4992, 0.5836], ["Si", 0.6579, 0.834, 0.587], ["Si", 0.498, 0.9985, 0.5815], ["Si", 0.6638, 0.3328, 0.5823], ["Si", 0.833, 0.6663, 0.5836], ["Si", 0.8334, 0.1742, 0.5872], ["C", 0.1679, 0.6694, 0.5702], ["C", 0.3341, 0.0035, 0.5688], ["C", 0.1645, 0.1667, 0.5715], ["C", 0.3327, 0.4982, 0.569], ["C", 0.4979, 0.8322, 0.5696], ["C", 0.4987, 0.3348, 0.5695], ["C", 0.6653, 0.6696, 0.5721], ["C", 0.83, 0.0025, 0.5738], ["C", 0.668, 0.1676, 0.5702], ["C", 0.8326, 0.4997, 0.5704], ["C", 0.998, 0.835, 0.5697], ["C", 0.0001, 0.3356, 0.5717], ["Si", 0.1667, 0.667, 0.5299], ["Si", 0.3334, 0.0008, 0.5294], ["Si", 0.1661, 0.1664, 0.5305], ["Si", 0.3332, 0.4993, 0.5295], ["Si", 0.5001, 0.833, 0.5298], ["Si", 0.4997, 0.3337, 0.5298], ["Si", 0.6664, 0.6678, 0.531], ["Si", 0.8322, 0.0004, 0.5316], ["Si", 0.6677, 0.1669, 0.5301], ["Si", 0.8332, 0.4999, 0.5301], ["Si", 0.9993, 0.8338, 0.5299], ["Si", 0.9995, 0.3333, 0.5308], ["C", 0.1667, 0.5, 0.5168], ["C", 0.3333, 0.8333, 0.5168], ["C", 0.1667, 1.0, 0.5168], ["C", 0.3333, 0.3333, 0.5168], ["C", 0.5, 0.6667, 0.5168], ["C", 0.5, 0.1667, 0.5168], ["C", 0.6667, 0.5, 0.5168], ["C", 0.8333, 0.8333, 0.5168], ["C", 0.6667, 1.0, 0.5168], ["C", 0.8333, 0.3333, 0.5168], ["C", 0.0, 0.6667, 0.5168], ["C", 0.0, 0.1667, 0.5168], ["Si", 0.1667, 0.5, 0.4765], ["Si", 0.3333, 0.8333, 0.4765], ["Si", 0.1667, 1.0, 0.4765], ["Si", 0.3333, 0.3333, 0.4765], ["Si", 0.5, 0.6667, 0.4765], ["Si", 0.5, 0.1667, 0.4765], ["Si", 0.6667, 0.5, 0.4765], ["Si", 0.8333, 0.8333, 0.4765], ["Si", 0.6667, 1.0, 0.4765], ["Si", 0.8333, 0.3333, 0.4765], ["Si", 0.0, 0.6667, 0.4765], ["Si", 0.0, 0.1667, 0.4765], ["C", 0.1667, 0.6667, 0.4631], ["C", 0.3333, 0.0, 0.4631], ["C", 0.1667, 0.1667, 0.4631], ["C", 0.3333, 0.5, 0.4631], ["C", 0.5, 0.8333, 0.4631], ["C", 0.5, 0.3333, 0.4631], ["C", 0.6667, 0.6667, 0.4631], ["C", 0.8333, 0.0, 0.4631], ["C", 0.6667, 0.1667, 0.4631], ["C", 0.8333, 0.5, 0.4631], ["C", 0.0, 0.8333, 0.4631], ["C", 0.0, 0.3333, 0.4631], ["Si", 0.1667, 0.6667, 0.4228], ["Si", 0.3333, 0.0, 0.4228], ["Si", 0.1667, 0.1667, 0.4228], ["Si", 0.3333, 0.5, 0.4228], ["Si", 0.5, 0.8333, 0.4228], ["Si", 0.5, 0.3333, 0.4228], ["Si", 0.6667, 0.6667, 0.4228], ["Si", 0.8333, 0.0, 0.4228], ["Si", 0.6667, 0.1667, 0.4228], ["Si", 0.8333, 0.5, 0.4228], ["Si", 0.0, 0.8333, 0.4228], ["Si", 0.0, 0.3333, 0.4228], ["C", 1.0, 0.5, 0.4096], ["C", 0.1667, 0.8333, 0.4096], ["C", 0.0, 0.0, 0.4096], ["C", 0.1667, 0.3333, 0.4096], ["C", 0.3333, 0.6667, 0.4096], ["C", 0.3333, 0.1667, 0.4096], ["C", 0.5, 0.5, 0.4096], ["C", 0.6667, 0.8333, 0.4096], ["C", 0.5, 1.0, 0.4096], ["C", 0.6667, 0.3333, 0.4096], ["C", 0.8333, 0.6667, 0.4096], ["C", 0.8333, 0.1667, 0.4096], ["Si", 1.0, 0.5, 0.3692], ["Si", 0.1667, 0.8333, 0.3692], ["Si", 0.0, 0.0, 0.3692], ["Si", 0.1667, 0.3333, 0.3692], ["Si", 0.3333, 0.6667, 0.3692], ["Si", 0.3333, 0.1667, 0.3692], ["Si", 0.5, 0.5, 0.3692], ["Si", 0.6667, 0.8333, 0.3692], ["Si", 0.5, 1.0, 0.3692], ["Si", 0.6667, 0.3333, 0.3692], ["Si", 0.8333, 0.6667, 0.3692], ["Si", 0.8333, 0.1667, 0.3692], ["C", 0.1667, 0.6667, 0.3558], ["C", 0.3333, 0.0, 0.3558], ["C", 0.1667, 0.1667, 0.3558], ["C", 0.3333, 0.5, 0.3558], ["C", 0.5, 0.8333, 0.3558], ["C", 0.5, 0.3333, 0.3558], ["C", 0.6667, 0.6667, 0.3558], ["C", 0.8333, 0.0, 0.3558], ["C", 0.6667, 0.1667, 0.3558], ["C", 0.8333, 0.5, 0.3558], ["C", 0.0, 0.8333, 0.3558], ["C", 0.0, 0.3333, 0.3558], ["H", 0.1667, 0.6667, 0.333], ["H", 0.3333, 0.0, 0.333], ["H", 0.1667, 0.1667, 0.333], ["H", 0.3333, 0.5, 0.333], ["H", 0.5, 0.8333, 0.333], ["H", 0.5, 0.3333, 0.333], ["H", 0.6667, 0.6667, 0.333], ["H", 0.8333, 0.0, 0.333], ["H", 0.6667, 0.1667, 0.333], ["H", 0.8333, 0.5, 0.333], ["H", 0.0, 0.8333, 0.333], ["H", 0.0, 0.3333, 0.333], ["Si", 0.9986, 0.5035, 0.9997], ["Si", 0.1719, 0.8444, 0.999], ["Si", 0.9996, 0.0034, 0.9991], ["Si", 0.1653, 0.3368, 0.9985], ["Si", 0.3328, 0.6715, 0.0011], ["Si", 0.3364, 0.1734, 0.0016], ["Si", 0.5066, 0.5075, 0.0003], ["Si", 0.6635, 0.8399, 0.9994], ["Si", 0.4986, 0.0069, 0.0001], ["Si", 0.6675, 0.3386, 0.0006], ["Si", 0.8394, 0.6753, 0.999], ["Si", 0.8335, 0.172, 0.9999], ["C", 0.1649, 0.6716, 0.0124], ["C", 0.3348, 0.0058, 0.0144], ["C", 0.1662, 0.171, 0.0125], ["C", 0.3345, 0.5028, 0.0124], ["C", 0.4993, 0.8394, 0.0141], ["C", 0.5024, 0.3397, 0.0139], ["C", 0.6715, 0.6756, 0.0126], ["C", 0.8334, 0.0045, 0.0123], ["C", 0.6666, 0.1707, 0.0135], ["C", 0.8338, 0.5061, 0.0133], ["C", 0.0036, 0.8395, 0.0133], ["C", 0.0011, 0.3379, 0.0133], ["Si", 0.1658, 0.6676, 0.0532], ["Si", 0.3334, 0.0003, 0.054], ["Si", 0.1661, 0.1672, 0.0533], ["Si", 0.3333, 0.5, 0.0532], ["Si", 0.5001, 0.8347, 0.0538], ["Si", 0.5007, 0.3345, 0.0539], ["Si", 0.6679, 0.6685, 0.0532], ["Si", 0.8333, 0.0006, 0.0531], ["Si", 0.6665, 0.167, 0.0536], ["Si", 0.8335, 0.5013, 0.0535], ["Si", 0.0007, 0.8343, 0.0534], ["Si", 0.0003, 0.3341, 0.0534], ["C", 0.1667, 0.5, 0.0669], ["C", 0.3333, 0.8333, 0.0669], ["C", 0.1667, 1.0, 0.0669], ["C", 0.3333, 0.3333, 0.0669], ["C", 0.5, 0.6667, 0.0669], ["C", 0.5, 0.1667, 0.0669], ["C", 0.6667, 0.5, 0.0669], ["C", 0.8333, 0.8333, 0.0669], ["C", 0.6667, 1.0, 0.0669], ["C", 0.8333, 0.3333, 0.0669], ["C", 0.0, 0.6667, 0.0669], ["C", 0.0, 0.1667, 0.0669], ["Si", 0.1667, 0.5, 0.1073], ["Si", 0.3333, 0.8333, 0.1073], ["Si", 0.1667, 1.0, 0.1073], ["Si", 0.3333, 0.3333, 0.1073], ["Si", 0.5, 0.6667, 0.1073], ["Si", 0.5, 0.1667, 0.1073], ["Si", 0.6667, 0.5, 0.1073], ["Si", 0.8333, 0.8333, 0.1073], ["Si", 0.6667, 1.0, 0.1073], ["Si", 0.8333, 0.3333, 0.1073], ["Si", 0.0, 0.6667, 0.1073], ["Si", 0.0, 0.1667, 0.1073], ["C", 0.1667, 0.6667, 0.1207], ["C", 0.3333, 0.0, 0.1207], ["C", 0.1667, 0.1667, 0.1207], ["C", 0.3333, 0.5, 0.1207], ["C", 0.5, 0.8333, 0.1207], ["C", 0.5, 0.3333, 0.1207], ["C", 0.6667, 0.6667, 0.1207], ["C", 0.8333, 0.0, 0.1207], ["C", 0.6667, 0.1667, 0.1207], ["C", 0.8333, 0.5, 0.1207], ["C", 0.0, 0.8333, 0.1207], ["C", 0.0, 0.3333, 0.1207], ["Si", 0.1667, 0.6667, 0.1609], ["Si", 0.3333, 0.0, 0.1609], ["Si", 0.1667, 0.1667, 0.1609], ["Si", 0.3333, 0.5, 0.1609], ["Si", 0.5, 0.8333, 0.1609], ["Si", 0.5, 0.3333, 0.1609], ["Si", 0.6667, 0.6667, 0.1609], ["Si", 0.8333, 0.0, 0.1609], ["Si", 0.6667, 0.1667, 0.1609], ["Si", 0.8333, 0.5, 0.1609], ["Si", 0.0, 0.8333, 0.1609], ["Si", 0.0, 0.3333, 0.1609], ["C", 1.0, 0.5, 0.1742], ["C", 0.1667, 0.8333, 0.1742], ["C", 0.0, 0.0, 0.1742], ["C", 0.1667, 0.3333, 0.1742], ["C", 0.3333, 0.6667, 0.1742], ["C", 0.3333, 0.1667, 0.1742], ["C", 0.5, 0.5, 0.1742], ["C", 0.6667, 0.8333, 0.1742], ["C", 0.5, 1.0, 0.1742], ["C", 0.6667, 0.3333, 0.1742], ["C", 0.8333, 0.6667, 0.1742], ["C", 0.8333, 0.1667, 0.1742], ["Si", 1.0, 0.5, 0.2145], ["Si", 0.1667, 0.8333, 0.2145], ["Si", 0.0, 0.0, 0.2145], ["Si", 0.1667, 0.3333, 0.2145], ["Si", 0.3333, 0.6667, 0.2145], ["Si", 0.3333, 0.1667, 0.2145], ["Si", 0.5, 0.5, 0.2145], ["Si", 0.6667, 0.8333, 0.2145], ["Si", 0.5, 1.0, 0.2145], ["Si", 0.6667, 0.3333, 0.2145], ["Si", 0.8333, 0.6667, 0.2145], ["Si", 0.8333, 0.1667, 0.2145], ["C", 0.1667, 0.6667, 0.228], ["C", 0.3333, 0.0, 0.228], ["C", 0.1667, 0.1667, 0.228], ["C", 0.3333, 0.5, 0.228], ["C", 0.5, 0.8333, 0.228], ["C", 0.5, 0.3333, 0.228], ["C", 0.6667, 0.6667, 0.228], ["C", 0.8333, 0.0, 0.228], ["C", 0.6667, 0.1667, 0.228], ["C", 0.8333, 0.5, 0.228], ["C", 0.0, 0.8333, 0.228], ["C", 0.0, 0.3333, 0.228], ["H", 0.1667, 0.6667, 0.2508], ["H", 0.3333, 0.0, 0.2508], ["H", 0.1667, 0.1667, 0.2508], ["H", 0.3333, 0.5, 0.2508], ["H", 0.5, 0.8333, 0.2508], ["H", 0.5, 0.3333, 0.2508], ["H", 0.6667, 0.6667, 0.2508], ["H", 0.8333, 0.0, 0.2508], ["H", 0.6667, 0.1667, 0.2508], ["H", 0.8333, 0.5, 0.2508], ["H", 0.0, 0.8333, 0.2508], ["H", 0.0, 0.3333, 0.2508], ["Ge", 0.8711, 0.3691, 0.8205], ["O", 0.8187, 0.9227, 0.7624], ["Si", 0.4584, 0.8156, 0.7972], ["O", 0.4866, 0.5389, 0.7228], ["O", 0.3068, 0.4404, 0.8239], ["O", 0.8394, 0.4211, 0.663], ["Ge", 0.3376, 0.4965, 0.6352], ["Ge", 0.1009, 0.8871, 0.8778], ["Ge", 0.2021, 0.6548, 0.7367], ["O", 0.3478, 0.0886, 0.9164], ["O", 0.0657, 0.0221, 0.8641], ["O", 0.9041, 0.1265, 0.892], ["O", 0.2018, 0.5343, 0.762], ["N", 0.8747, 0.5371, 0.814], ["O", 0.5217, 0.1571, 0.6668], ["O", 0.9918, 0.991, 0.964], ["Si", 0.3662, 0.4214, 0.7004], ["O", 0.3857, 0.2391, 0.7433], ["O", 0.0325, 0.2939, 0.6722], ["O", 0.5343, 0.5144, 0.9663], ["O", 0.1686, 0.8544, 0.6165], ["O", 0.8367, 0.1928, 0.6225], ["O", 0.183, 0.3521, 0.6189], ["O", 0.8628, 0.6922, 0.9638], ["O", 0.3529, 0.5073, 0.9291], ["O", 0.131, 0.5575, 0.8437], ["O", 0.5809, 0.4624, 0.831], ["O", 0.3731, 0.7496, 0.7187], ["Ge", 0.8261, 0.3359, 0.9505], ["O", 0.7985, 0.7486, 0.722], ["O", 0.3462, 0.1688, 0.6181], ["Si", 0.5971, 0.0868, 0.687], ["O", 0.5494, 0.8287, 0.8665], ["Si", 0.1482, 0.4172, 0.8325], ["O", 0.081, 0.4001, 0.913], ["Ge", 0.7252, 0.5746, 0.8081], ["Ge", 0.4804, 0.8361, 0.9508], ["O", 0.0205, 0.8556, 0.9115], ["Ge", 0.0127, 0.2302, 0.708], ["O", 0.127, 0.7551, 0.7512], ["Si", 0.9832, 0.1163, 0.8628], ["O", 0.6767, 0.3388, 0.9657], ["O", 0.3743, 0.2645, 0.869], ["Ge", 0.0126, 0.84, 0.6334], ["N", 0.3517, 0.5274, 0.673], ["Ge", 0.4238, 0.4264, 0.8492], ["O", 0.6736, 0.5692, 0.772], ["O", 0.7758, 0.7571, 0.8144], ["O", 0.8308, 0.1847, 0.965], ["Ge", 0.6994, 0.8279, 0.7904], ["N", 0.4769, 0.9988, 0.9623], ["O", 0.069, 0.9838, 0.7373], ["Ge", 0.6606, 0.5772, 0.7349], ["Ge", 0.5076, 0.7042, 0.8936], ["Ge", 0.0464, 0.66, 0.832], ["N", 0.633, 0.9433, 0.8031], ["Ge", 0.2958, 0.658, 0.6862], ["O", 0.7707, 0.1848, 0.6862], ["Ge", 0.2111, 0.1268, 0.7564], ["O", 0.1549, 0.3297, 0.9638], ["O", 0.5354, 0.1153, 0.7167], ["N", 0.184, 0.8779, 0.9617], ["O", 0.8651, 0.3334, 0.8589], ["O", 0.5672, 0.07, 0.8536], ["Ge", 0.7009, 0.075, 0.83], ["Ge", 0.5073, 0.266, 0.7161], ["Ge", 0.4248, 0.8931, 0.8581], ["O", 0.6729, 0.4277, 0.7222], ["O", 0.5032, 0.3769, 0.9177], ["Ge", 0.8768, 0.279, 0.6565], ["O", 0.5071, 0.7027, 0.7834], ["O", 0.6271, 0.834, 0.6218], ["O", 0.0023, 0.9898, 0.6206], ["O", 0.3667, 0.7906, 0.8265], ["O", 0.903, 0.0377, 0.7089], ["Si", 0.5094, 0.5158, 0.9328], ["O", 0.3517, 0.1714, 0.967], ["N", 0.0244, 0.3571, 0.8052], ["O", 0.1371, 0.799, 0.8084], ["O", 0.1214, 0.5691, 0.7031], ["O", 0.9617, 0.2844, 0.7396], ["N", 0.8514, 0.6714, 0.62], ["O", 0.1575, 0.2359, 0.7741], ["O", 0.9908, 0.7232, 0.8607], ["Si", 0.8949, 0.9197, 0.7327], ["O", 0.0116, 0.7396, 0.6638], ["Si", 0.3599, 0.2407, 0.9038], ["O", 0.6401, 0.845, 0.9646], ["Ge", 0.9214, 0.3007, 0.8921], ["O", 0.2131, 0.2386, 0.9148], ["O", 0.4276, 0.319, 0.6881], ["Ge", 0.0823, 0.3488, 0.7689], ["O", 0.8584, 0.0642, 0.8384], ["O", 0.0991, 0.2906, 0.857], ["O", 0.6183, 0.6674, 0.9162], ["O", 0.0105, 0.5158, 0.6189], ["O", 0.3673, 0.8542, 0.7748], ["Ge", 0.9178, 0.5752, 0.6427], ["Ge", 0.4971, 0.1615, 0.6312], ["O", 0.3363, 0.6818, 0.9667], ["Si", 0.1922, 0.3648, 0.93], ["O", 0.4837, 0.4915, 0.6186], ["Ge", 0.4917, 0.862, 0.6405], ["O", 0.7163, 0.2214, 0.8093], ["O", 0.205, 0.3149, 0.7142], ["O", 0.7978, 0.3176, 0.9143], ["O", 0.4445, 0.8003, 0.9149], ["O", 0.6489, 0.3202, 0.6171], ["O", 0.5747, 0.9366, 0.6739], ["O", 0.4145, 0.5403, 0.8748], ["N", 0.4931, 0.0, 0.6177], ["O", 0.2491, 0.023, 0.7795], ["Ge", 0.0108, 0.8496, 0.9482], ["O", 0.9825, 0.4892, 0.9647], ["Si", 0.2174, 0.8594, 0.7783], ["Si", 0.342, 0.0337, 0.9497], ["O", 0.347, 0.6515, 0.6165], ["O", 0.2725, 0.8959, 0.8725], ["O", 0.3169, 0.7701, 0.6576]]}, "structure_after_r2scan": {"lattice_angstrom": [[9.228, 5.328, 0.0], [-9.228, 5.328, 0.0], [0.0, 0.0, 46.944]], "sites_fractional": [["Si", 0.0021, 0.5016, 0.5839], ["Si", 0.1682, 0.8359, 0.5823], ["Si", 0.9975, 0.9953, 0.5853], ["Si", 0.1674, 0.333, 0.5839], ["Si", 0.3333, 0.6609, 0.5819], ["Si", 0.334, 0.165, 0.5836], ["Si", 0.4985, 0.4962, 0.5834], ["Si", 0.6588, 0.8307, 0.5866], ["Si", 0.497, 0.9942, 0.5817], ["Si", 0.6638, 0.3294, 0.5825], ["Si", 0.8319, 0.6613, 0.5837], ["Si", 0.8332, 0.1702, 0.5871], ["C", 0.1682, 0.667, 0.5704], ["C", 0.3336, 0.0005, 0.569], ["C", 0.1646, 0.1636, 0.572], ["C", 0.3324, 0.4957, 0.5692], ["C", 0.4978, 0.829, 0.5696], ["C", 0.499, 0.332, 0.5697], ["C", 0.6656, 0.6666, 0.572], ["C", 0.8307, 0.9997, 0.5738], ["C", 0.6671, 0.1639, 0.5704], ["C", 0.8322, 0.496, 0.5704], ["C", 0.9974, 0.8313, 0.5699], ["C", 0.9997, 0.3325, 0.5716], ["Si", 0.167, 0.6667, 0.53], ["Si", 0.3333, 0.0004, 0.5296], ["Si", 0.1662, 0.1658, 0.5307], ["Si", 0.3331, 0.499, 0.5296], ["Si", 0.4999, 0.8325, 0.5298], ["Si", 0.4996, 0.3331, 0.5299], ["Si", 0.6665, 0.6672, 0.5309], ["Si", 0.8325, 0.9999, 0.5315], ["Si", 0.6675, 0.1663, 0.5303], ["Si", 0.833, 0.4991, 0.5301], ["Si", 0.9992, 0.8332, 0.5301], ["Si", 0.9994, 0.3327, 0.5308], ["C", 0.1667, 0.5, 0.5168], ["C", 0.3333, 0.8333, 0.5168], ["C", 0.1667, 1.0, 0.5168], ["C", 0.3333, 0.3333, 0.5168], ["C", 0.5, 0.6667, 0.5168], ["C", 0.5, 0.1667, 0.5168], ["C", 0.6667, 0.5, 0.5168], ["C", 0.8333, 0.8333, 0.5168], ["C", 0.6667, 1.0, 0.5168], ["C", 0.8333, 0.3333, 0.5168], ["C", 0.0, 0.6667, 0.5168], ["C", 0.0, 0.1667, 0.5168], ["Si", 0.1667, 0.5, 0.4765], ["Si", 0.3333, 0.8333, 0.4765], ["Si", 0.1667, 1.0, 0.4765], ["Si", 0.3333, 0.3333, 0.4765], ["Si", 0.5, 0.6667, 0.4765], ["Si", 0.5, 0.1667, 0.4765], ["Si", 0.6667, 0.5, 0.4765], ["Si", 0.8333, 0.8333, 0.4765], ["Si", 0.6667, 1.0, 0.4765], ["Si", 0.8333, 0.3333, 0.4765], ["Si", 0.0, 0.6667, 0.4765], ["Si", 0.0, 0.1667, 0.4765], ["C", 0.1667, 0.6667, 0.4631], ["C", 0.3333, 0.0, 0.4631], ["C", 0.1667, 0.1667, 0.4631], ["C", 0.3333, 0.5, 0.4631], ["C", 0.5, 0.8333, 0.4631], ["C", 0.5, 0.3333, 0.4631], ["C", 0.6667, 0.6667, 0.4631], ["C", 0.8333, 0.0, 0.4631], ["C", 0.6667, 0.1667, 0.4631], ["C", 0.8333, 0.5, 0.4631], ["C", 0.0, 0.8333, 0.4631], ["C", 0.0, 0.3333, 0.4631], ["Si", 0.1667, 0.6667, 0.4228], ["Si", 0.3333, 0.0, 0.4228], ["Si", 0.1667, 0.1667, 0.4228], ["Si", 0.3333, 0.5, 0.4228], ["Si", 0.5, 0.8333, 0.4228], ["Si", 0.5, 0.3333, 0.4228], ["Si", 0.6667, 0.6667, 0.4228], ["Si", 0.8333, 0.0, 0.4228], ["Si", 0.6667, 0.1667, 0.4228], ["Si", 0.8333, 0.5, 0.4228], ["Si", 0.0, 0.8333, 0.4228], ["Si", 0.0, 0.3333, 0.4228], ["C", 1.0, 0.5, 0.4096], ["C", 0.1667, 0.8333, 0.4096], ["C", 0.0, 0.0, 0.4096], ["C", 0.1667, 0.3333, 0.4096], ["C", 0.3333, 0.6667, 0.4096], ["C", 0.3333, 0.1667, 0.4096], ["C", 0.5, 0.5, 0.4096], ["C", 0.6667, 0.8333, 0.4096], ["C", 0.5, 1.0, 0.4096], ["C", 0.6667, 0.3333, 0.4096], ["C", 0.8333, 0.6667, 0.4096], ["C", 0.8333, 0.1667, 0.4096], ["Si", 1.0, 0.5, 0.3692], ["Si", 0.1667, 0.8333, 0.3692], ["Si", 0.0, 0.0, 0.3692], ["Si", 0.1667, 0.3333, 0.3692], ["Si", 0.3333, 0.6667, 0.3692], ["Si", 0.3333, 0.1667, 0.3692], ["Si", 0.5, 0.5, 0.3692], ["Si", 0.6667, 0.8333, 0.3692], ["Si", 0.5, 1.0, 0.3692], ["Si", 0.6667, 0.3333, 0.3692], ["Si", 0.8333, 0.6667, 0.3692], ["Si", 0.8333, 0.1667, 0.3692], ["C", 0.1667, 0.6667, 0.3558], ["C", 0.3333, 0.0, 0.3558], ["C", 0.1667, 0.1667, 0.3558], ["C", 0.3333, 0.5, 0.3558], ["C", 0.5, 0.8333, 0.3558], ["C", 0.5, 0.3333, 0.3558], ["C", 0.6667, 0.6667, 0.3558], ["C", 0.8333, 0.0, 0.3558], ["C", 0.6667, 0.1667, 0.3558], ["C", 0.8333, 0.5, 0.3558], ["C", 0.0, 0.8333, 0.3558], ["C", 0.0, 0.3333, 0.3558], ["H", 0.1667, 0.6667, 0.333], ["H", 0.3333, 0.0, 0.333], ["H", 0.1667, 0.1667, 0.333], ["H", 0.3333, 0.5, 0.333], ["H", 0.5, 0.8333, 0.333], ["H", 0.5, 0.3333, 0.333], ["H", 0.6667, 0.6667, 0.333], ["H", 0.8333, 0.0, 0.333], ["H", 0.6667, 0.1667, 0.333], ["H", 0.8333, 0.5, 0.333], ["H", 0.0, 0.8333, 0.333], ["H", 0.0, 0.3333, 0.333], ["Si", 0.9978, 0.499, 0.9994], ["Si", 0.171, 0.8395, 0.9996], ["Si", 0.9989, 0.9992, 0.999], ["Si", 0.1658, 0.3331, 0.9986], ["Si", 0.332, 0.6661, 0.0012], ["Si", 0.3362, 0.1689, 0.0014], ["Si", 0.5051, 0.5028, 0.0005], ["Si", 0.6631, 0.8353, 0.9995], ["Si", 0.4984, 0.0017, 0.0003], ["Si", 0.6674, 0.3347, 0.0004], ["Si", 0.8382, 0.6707, 0.9993], ["Si", 0.8334, 0.1677, 0.0001], ["C", 0.1645, 0.6674, 0.0124], ["C", 0.3347, 0.0021, 0.0145], ["C", 0.1662, 0.1672, 0.0123], ["C", 0.334, 0.4989, 0.0126], ["C", 0.4987, 0.835, 0.0141], ["C", 0.502, 0.3357, 0.0138], ["C", 0.6704, 0.6713, 0.0126], ["C", 0.8331, 0.0007, 0.0123], ["C", 0.6663, 0.167, 0.0135], ["C", 0.8335, 0.5023, 0.0132], ["C", 0.0026, 0.8357, 0.0134], ["C", 0.0013, 0.3344, 0.0132], ["Si", 0.1655, 0.6667, 0.0532], ["Si", 0.3334, 0.9998, 0.0541], ["Si", 0.1661, 0.1665, 0.0531], ["Si", 0.3331, 0.4992, 0.0533], ["Si", 0.5, 0.834, 0.0538], ["Si", 0.5007, 0.3337, 0.0538], ["Si", 0.6678, 0.6678, 0.0532], ["Si", 0.8332, 1.0, 0.0531], ["Si", 0.6662, 0.1663, 0.0536], ["Si", 0.8334, 0.5006, 0.0534], ["Si", 0.0006, 0.8337, 0.0534], ["Si", 0.0004, 0.3335, 0.0533], ["C", 0.1667, 0.5, 0.0669], ["C", 0.3333, 0.8333, 0.0669], ["C", 0.1667, 1.0, 0.0669], ["C", 0.3333, 0.3333, 0.0669], ["C", 0.5, 0.6667, 0.0669], ["C", 0.5, 0.1667, 0.0669], ["C", 0.6667, 0.5, 0.0669], ["C", 0.8333, 0.8333, 0.0669], ["C", 0.6667, 1.0, 0.0669], ["C", 0.8333, 0.3333, 0.0669], ["C", 0.0, 0.6667, 0.0669], ["C", 0.0, 0.1667, 0.0669], ["Si", 0.1667, 0.5, 0.1073], ["Si", 0.3333, 0.8333, 0.1073], ["Si", 0.1667, 1.0, 0.1073], ["Si", 0.3333, 0.3333, 0.1073], ["Si", 0.5, 0.6667, 0.1073], ["Si", 0.5, 0.1667, 0.1073], ["Si", 0.6667, 0.5, 0.1073], ["Si", 0.8333, 0.8333, 0.1073], ["Si", 0.6667, 1.0, 0.1073], ["Si", 0.8333, 0.3333, 0.1073], ["Si", 0.0, 0.6667, 0.1073], ["Si", 0.0, 0.1667, 0.1073], ["C", 0.1667, 0.6667, 0.1207], ["C", 0.3333, 0.0, 0.1207], ["C", 0.1667, 0.1667, 0.1207], ["C", 0.3333, 0.5, 0.1207], ["C", 0.5, 0.8333, 0.1207], ["C", 0.5, 0.3333, 0.1207], ["C", 0.6667, 0.6667, 0.1207], ["C", 0.8333, 0.0, 0.1207], ["C", 0.6667, 0.1667, 0.1207], ["C", 0.8333, 0.5, 0.1207], ["C", 0.0, 0.8333, 0.1207], ["C", 0.0, 0.3333, 0.1207], ["Si", 0.1667, 0.6667, 0.1609], ["Si", 0.3333, 0.0, 0.1609], ["Si", 0.1667, 0.1667, 0.1609], ["Si", 0.3333, 0.5, 0.1609], ["Si", 0.5, 0.8333, 0.1609], ["Si", 0.5, 0.3333, 0.1609], ["Si", 0.6667, 0.6667, 0.1609], ["Si", 0.8333, 0.0, 0.1609], ["Si", 0.6667, 0.1667, 0.1609], ["Si", 0.8333, 0.5, 0.1609], ["Si", 0.0, 0.8333, 0.1609], ["Si", 0.0, 0.3333, 0.1609], ["C", 1.0, 0.5, 0.1742], ["C", 0.1667, 0.8333, 0.1742], ["C", 0.0, 0.0, 0.1742], ["C", 0.1667, 0.3333, 0.1742], ["C", 0.3333, 0.6667, 0.1742], ["C", 0.3333, 0.1667, 0.1742], ["C", 0.5, 0.5, 0.1742], ["C", 0.6667, 0.8333, 0.1742], ["C", 0.5, 1.0, 0.1742], ["C", 0.6667, 0.3333, 0.1742], ["C", 0.8333, 0.6667, 0.1742], ["C", 0.8333, 0.1667, 0.1742], ["Si", 1.0, 0.5, 0.2145], ["Si", 0.1667, 0.8333, 0.2145], ["Si", 0.0, 0.0, 0.2145], ["Si", 0.1667, 0.3333, 0.2145], ["Si", 0.3333, 0.6667, 0.2145], ["Si", 0.3333, 0.1667, 0.2145], ["Si", 0.5, 0.5, 0.2145], ["Si", 0.6667, 0.8333, 0.2145], ["Si", 0.5, 1.0, 0.2145], ["Si", 0.6667, 0.3333, 0.2145], ["Si", 0.8333, 0.6667, 0.2145], ["Si", 0.8333, 0.1667, 0.2145], ["C", 0.1667, 0.6667, 0.228], ["C", 0.3333, 0.0, 0.228], ["C", 0.1667, 0.1667, 0.228], ["C", 0.3333, 0.5, 0.228], ["C", 0.5, 0.8333, 0.228], ["C", 0.5, 0.3333, 0.228], ["C", 0.6667, 0.6667, 0.228], ["C", 0.8333, 0.0, 0.228], ["C", 0.6667, 0.1667, 0.228], ["C", 0.8333, 0.5, 0.228], ["C", 0.0, 0.8333, 0.228], ["C", 0.0, 0.3333, 0.228], ["H", 0.1667, 0.6667, 0.2508], ["H", 0.3333, 0.0, 0.2508], ["H", 0.1667, 0.1667, 0.2508], ["H", 0.3333, 0.5, 0.2508], ["H", 0.5, 0.8333, 0.2508], ["H", 0.5, 0.3333, 0.2508], ["H", 0.6667, 0.6667, 0.2508], ["H", 0.8333, 0.0, 0.2508], ["H", 0.6667, 0.1667, 0.2508], ["H", 0.8333, 0.5, 0.2508], ["H", 0.0, 0.8333, 0.2508], ["H", 0.0, 0.3333, 0.2508], ["Ge", 0.8725, 0.3362, 0.8198], ["O", 0.8153, 0.8876, 0.7618], ["Si", 0.4557, 0.7702, 0.7993], ["O", 0.4813, 0.5074, 0.7227], ["O", 0.3081, 0.4156, 0.8245], ["O", 0.8495, 0.4117, 0.6637], ["Ge", 0.338, 0.4885, 0.635], ["Ge", 0.1, 0.8607, 0.8784], ["Ge", 0.201, 0.6173, 0.7381], ["O", 0.347, 0.0735, 0.9166], ["O", 0.0637, 0.9934, 0.864], ["O", 0.9023, 0.0996, 0.8921], ["O", 0.209, 0.4921, 0.7609], ["N", 0.8744, 0.5049, 0.8151], ["O", 0.5384, 0.1547, 0.6668], ["O", 0.9902, 0.9836, 0.9639], ["Si", 0.3597, 0.3957, 0.6997], ["O", 0.3748, 0.2003, 0.7423], ["O", 0.0301, 0.2665, 0.6721], ["O", 0.5285, 0.505, 0.9664], ["O", 0.1668, 0.8498, 0.6169], ["O", 0.8358, 0.1851, 0.6226], ["O", 0.1814, 0.3487, 0.6189], ["O", 0.8619, 0.6854, 0.9641], ["O", 0.3531, 0.4936, 0.9269], ["O", 0.1229, 0.5205, 0.8454], ["O", 0.5802, 0.431, 0.8298], ["O", 0.372, 0.7223, 0.7206], ["Ge", 0.8263, 0.3274, 0.9503], ["O", 0.7926, 0.7144, 0.7211], ["O", 0.3499, 0.1654, 0.6188], ["Si", 0.6011, 0.0703, 0.6866], ["O", 0.5665, 0.8333, 0.869], ["Si", 0.1485, 0.3876, 0.8329], ["O", 0.0777, 0.3778, 0.9121], ["Ge", 0.7266, 0.5415, 0.8073], ["Ge", 0.4798, 0.8262, 0.9507], ["O", 0.0179, 0.8375, 0.9117], ["Ge", 0.0075, 0.1999, 0.7077], ["O", 0.1187, 0.7058, 0.7549], ["Si", 0.9808, 0.0874, 0.8629], ["O", 0.6779, 0.3327, 0.9654], ["O", 0.3763, 0.2504, 0.87], ["Ge", 0.0087, 0.83, 0.6335], ["N", 0.3496, 0.509, 0.6732], ["Ge", 0.4306, 0.4088, 0.849], ["O", 0.6776, 0.5354, 0.771], ["O", 0.7823, 0.7252, 0.8134], ["O", 0.8308, 0.1775, 0.9652], ["Ge", 0.6995, 0.7918, 0.7899], ["N", 0.4742, 0.9874, 0.9625], ["O", 0.0635, 0.9413, 0.737], ["Ge", 0.6555, 0.5432, 0.7341], ["Ge", 0.518, 0.6956, 0.8938], ["Ge", 0.0427, 0.6261, 0.8341], ["N", 0.63, 0.9017, 0.8038], ["Ge", 0.2963, 0.6401, 0.6872], ["O", 0.7751, 0.1708, 0.6875], ["Ge", 0.2048, 0.083, 0.7564], ["O", 0.1586, 0.3259, 0.9637], ["O", 0.5257, 0.0835, 0.7158], ["N", 0.1817, 0.871, 0.9622], ["O", 0.8568, 0.2944, 0.8581], ["O", 0.557, 0.0461, 0.8481], ["Ge", 0.6998, 0.0433, 0.8285], ["Ge", 0.4958, 0.233, 0.7146], ["Ge", 0.4255, 0.8715, 0.8578], ["O", 0.6629, 0.3922, 0.7211], ["O", 0.5037, 0.363, 0.9185], ["Ge", 0.879, 0.2649, 0.6571], ["O", 0.5065, 0.6599, 0.7852], ["O", 0.6286, 0.8281, 0.6213], ["O", 0.9982, 0.9801, 0.6209], ["O", 0.3684, 0.7452, 0.8294], ["O", 0.904, 0.0066, 0.7085], ["Si", 0.5094, 0.5034, 0.9328], ["O", 0.3531, 0.1631, 0.9669], ["N", 0.03, 0.3312, 0.8049], ["O", 0.1419, 0.7701, 0.8117], ["O", 0.1211, 0.5446, 0.7039], ["O", 0.9574, 0.2478, 0.7403], ["N", 0.8504, 0.6616, 0.6202], ["O", 0.1487, 0.1894, 0.7745], ["O", 0.9902, 0.6908, 0.8631], ["Si", 0.8912, 0.8847, 0.7319], ["O", 0.0094, 0.7296, 0.6639], ["Si", 0.361, 0.2265, 0.9046], ["O", 0.6403, 0.8386, 0.9648], ["Ge", 0.9164, 0.2726, 0.892], ["O", 0.2135, 0.2222, 0.9158], ["O", 0.4161, 0.2893, 0.6873], ["Ge", 0.0827, 0.3099, 0.769], ["O", 0.8569, 0.0342, 0.8384], ["O", 0.0988, 0.2601, 0.8571], ["O", 0.6234, 0.6551, 0.917], ["O", 0.0121, 0.5108, 0.6188], ["O", 0.3617, 0.8079, 0.7775], ["Ge", 0.9165, 0.5643, 0.6427], ["Ge", 0.5002, 0.1555, 0.6315], ["O", 0.3363, 0.6724, 0.9667], ["Si", 0.1926, 0.351, 0.9298], ["O", 0.4844, 0.4863, 0.6185], ["Ge", 0.4883, 0.8483, 0.6399], ["O", 0.7258, 0.1879, 0.8059], ["O", 0.2001, 0.2898, 0.714], ["O", 0.7974, 0.2983, 0.914], ["O", 0.4424, 0.7806, 0.9152], ["O", 0.65, 0.3154, 0.6174], ["O", 0.5795, 0.9231, 0.6727], ["O", 0.439, 0.5408, 0.8722], ["N", 0.4893, 0.9905, 0.6182], ["O", 0.2476, 0.9817, 0.7792], ["Ge", 0.0093, 0.8414, 0.9485], ["O", 0.9811, 0.4823, 0.9643], ["Si", 0.2144, 0.8177, 0.7805], ["Si", 0.3406, 0.0228, 0.9501], ["O", 0.3504, 0.649, 0.6172], ["O", 0.2741, 0.8743, 0.8727], ["O", 0.3187, 0.758, 0.6597]]}, "definitions": "The barrier for holes is the channel's valence edge less the insulator's, and that for electrons is the insulator's conduction edge less the channel's. By our own rule, the glass's valence edge passes over one filled level for every 20 anions, which in oxides usually puts it 0.2 to 0.7 eV under the highest, and with nitrogen can put it further. Its conduction edge passes over up to as many empty levels that are spread over fewer than ten atoms.", "run_times": ["r²SCAN and HSE06 on the channel's crystal (8 atoms): 8 s on 16 vCPUs (Intel Xeon).", "melt, quench and vibrations of the glass with PET-MAD, 6 runs (116 atoms): 2,168 to 2,558 s each on 4 vCPUs (AMD EPYC).", "r²SCAN relaxation of the glass in the DFT code, 5 runs (116 atoms): 265 to 1,025 s each on 16 vCPUs (Intel Xeon).", "levels of the glass in the DFT code, once with HSE06 and twice with dielectric-dependent PBE0, 5 runs (116 atoms): 585 to 1,162 s each on 16 vCPUs (Intel Xeon).", "r²SCAN relaxation of the glass in the DFT code, with no result: 344 s on 16 vCPUs (Intel Xeon).", "melt and quench of the insulator on the channel with PET-MAD, 10 runs (287 atoms): 1,074 to 1,807 s each on 16 vCPUs (AMD EPYC, Intel Xeon).", "r²SCAN relaxation of the stack in the DFT code, 10 runs (383 atoms): 237 to 685 s each on 16 vCPUs (Intel Xeon)."]}